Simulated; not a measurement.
{"formula": "KRuAsO6", "space_group": "P312", "property": "band gap", "method": {"name": "HSE06, without phonons or spin–orbit coupling, but for the values that name the coupling", "program": "dft", "known_error": "In our tests on 13 compounds of Ru, Rh or Os without moments, to which it gave under 2.3 eV, HSE06's gap was always wider than the measured one, by 0.35 eV on average."}, "notes": ["HSE06's band edges were sought on its k-mesh, at points where the ground state's bands lie at or near their edges, and where its own levels pointed to a narrower gap. So a place that symmetry doesn't fix is usually taken from those bands, and is only rough.", "Coordinates of k are in the reciprocal axes of the conventional cell."], "caution": "The crystal's structure or ground state is in some doubt; see the notes after the results.", "values": {"band_gap_eV": 1.6, "gap_type": "indirect, but nearly direct", "valence_top_at": "near k = (0.33, 0.33, 0.4)", "conduction_bottom_at": "near k = (0.33, 0.33, 0.2)", "least_direct_gap_eV": 1.62, "least_direct_gap_at": "near k = (0.34, 0.33, 0.28)", "band_gap_with_spin_orbit_eV": 1.53}, "structure": {"cell": {"a": 5.06, "c": 5.861}, "sites": [["K", "1a", 0, 0, 0], ["Ru", "1d", "1/3", "2/3", 0.5], ["As", "1f", "2/3", "1/3", 0.5], ["O", "6l", 0.4208, 0.0077, 0.6864]], "relaxed_in": "r²SCAN", "starting_structure": "a calculated one from the Alexandria database"}, "ground_state": {"method": "r²SCAN", "program": "dft", "energy_above_hull_meV_per_atom": 68, "band_gap_eV": 0.33, "magnetic_order": "none"}, "notes_on_the_results": {"notes": ["At their nearest, the two edges' k-points lie 0.21 Å⁻¹ apart.", "The gap with spin–orbit coupling is HSE06's, less the 0.07 eV that the coupling takes from the gap in r²SCAN on this structure.", "The remaining notes are on the crystal's structure and ground state.", "Started from a learned potential's guess instead, DFT relaxes the crystal into another form, with space group C2 and 14.46 Å³ per atom, which is 15 meV per atom lower, and which the energy above the hull doesn't count."]}, "run_times": {"this_property": ["HSE06 single point with band energies (9 atoms, 135 k-points, bands at 4 k-points): 41 s on 16 vCPUs (Intel Xeon).", "r²SCAN+SOC single point with band energies (9 atoms, 150 k-points, with a search for the band edges over many further k-points): 23 s on 16 vCPUs (Intel Xeon).", "Together these used 17 vCPU-minutes.", "Of these, the runs added for a study of the band edges with spin–orbit coupling (methods run: r²SCAN+SOC) used 6.1 vCPU-minutes.", "A calculation may also rest on runs that weren't added for it."]}}